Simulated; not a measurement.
{"formula": "AgGaSe2", "space_group": "I-42d", "property": "point defect", "of": {"defect": "interstitial H"}, "method": {"name": "HSE06 supercell at one k-point, with the atoms held where r²SCAN+rVV10 left them after a search in PBEsol, and corrected for its size", "program": "VASP 6.6.1, with our DFT code for the band gap and the permittivities, and pydefect 0.10.1 for the correction", "known_error": "Hydrogen's levels were 0.09 eV from measured ones on average in eight semiconductors."}, "notes": ["Charges from +1 to −1 were calculated, in a supercell of 48 atoms whose images lie 10.9 Å apart. There, at one mean-value k-point, away from Γ, VASP relaxed 13 defect structures with PBEsol, and then, with r²SCAN+rVV10, the best at each charge that the defect held. A relaxation stops, often at its first step in the second functional, once it is predicted to gain under 4 meV more in the first or 8 meV in the second, and that gain is counted. One that runs out of steps may have up to 50 meV left. The size correction (after Kumagai and Oba) uses a static permittivity of 10.4.", "Only its likeliest places were calculated, so a lower one may have been missed. Only the nearest neighbours are listed, so longer bonds may be left out.", "The remaining notes are on the crystal's structure and ground state.", "r²SCAN+rVV10 puts Cu's and Ag's filled d levels too high, so such a compound's gap is typically 0.6 to 1.1 eV too narrow, and can close."], "structure": {"cell": {"a": 5.989, "c": 10.916}, "sites": [["Ag", "4a", 0, 0, 0], ["Ga", "4b", 0, 0, 0.5], ["Se", "8d", 0.2813, 0.25, 0.125]], "relaxed_in": "r²SCAN+rVV10", "starting_structure": "a calculated one from the Open Quantum Materials Database"}, "values": {"host_band_gap_eV": 1.44, "stable_charges": [1, -1], "transition_levels": [{"charges": "+1/-1", "above_valence_band_eV": 1.31, "below_conduction_band_eV": 0.13}]}, "ground_state": {"method": "r²SCAN+rVV10", "program": "our DFT code", "energy_above_hull_meV_per_atom": 0, "magnetic_order": "none"}, "notes_on_the_results": {"notes": ["VASP then ran HSE06 on three of the defect's structures and on the perfect cell, with the atoms held. Those are the states that were stable in r²SCAN or might become so, and the hybrid hasn't tested any other charge. The valence-band top is the perfect cell's highest level, moved by r²SCAN's step from its k-point to the true top, and the gap of 1.4 eV is HSE06's by our DFT code.", "As the Fermi level rises through the gap, the defect's charge goes from +1 to −1. (+1/−1) lies 1.31 eV above the valence-band top and 0.13 eV below the conduction-band bottom. It takes more than one electron at once (negative U), and there the charge 0 lies 0.11 eV higher by a hydrogen-like estimate.", "Counting from the valence-band top, the study from r²SCAN+rVV10's energies, in the same gap, has (+1/−1) at 1.15 eV.", "At a charge of +1, it has 1 Se at 1.53 Å. At a charge of −1, it has 1 Ga at 1.59 Å, and one Ga atom has moved 0.9 Å towards it.", "The remaining notes are on the crystal's structure and ground state.", "The crystal's relaxation began in space group Cc with 8 atoms in the primitive cell, and ended within 0.03 Å of the higher symmetry of space group I-42d.", "An estimate puts this formula's other structure higher. It rests on a stored DFT result in our DFT code's r²SCAN+rVV10."]}, "run_times": {"this_property": ["Our DFT code, r²SCAN single point, 2 runs (8 atoms): 10 s (60 k-points) and 26 s (200 k-points) on 4 vCPUs (AMD EPYC).", "Our DFT code, r²SCAN single point with band energies (8 atoms, 120 k-points, bands at 172 k-points): 15 s on 16 vCPUs (AMD EPYC).", "Our DFT code, r²SCAN single point with band energies, 2 runs (8 atoms): 17 s (5×5×5 k-mesh, bands at 4 k-points) and 19 s (120 k-points, bands at 5 k-points) on 4 vCPUs (AMD EPYC).", "Our DFT code, HSE06 single point with band energies (8 atoms, 75 k-points, bands at 3 k-points): 1.8 min on 16 vCPUs (AMD EPYC).", "Our DFT code, r²SCAN DFPT Γ-point phonons, permittivity and Born charges with their ground state (8 atoms, 120 k-points, further k-points of its own for the field's response): 1.8 min on 16 vCPUs (AMD EPYC).", "pydefect, finite-size charge corrections, 15 runs: 2 to 3 s each on 4 vCPUs, summing to 37 s.", "Its runs, timed or not, include those on the perfect crystal, and the semilocal search for the defect's structures."]}}